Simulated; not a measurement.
{"formula": "Cs2SrThSe4", "space_group": "P2/m", "property": "electric field gradients and quadrupole couplings", "method": {"name": "r²SCAN+rVV10", "program": "dft", "known_error": "In our tests on 74 crystals, 83 quadrupole couplings of various elements lay typically 10% from the measured ones, and within 25% four times in five, though small ones can be far off."}, "notes": ["The gradients are for atoms at rest. Vzz is the tensor's principal value of largest size. A coupling is the size of eQVzz/h, for the isotope's tabulated quadrupole moment Q (Stone, IAEA, INDC(NDS)-0833, 2021). A site's number counts its element's sites in the structure's order.", "Spin–orbit coupling is left out, which can move the gradients at and beside Th. In our tests it moved some heavy elements' by next to nothing, and Bi's in Bi₂Se₃ by over half.", "We haven't compared a gradient at Th with measurement, so the known error doesn't cover it.", "The remaining notes are on the crystal's structure and ground state.", "The gap in r²SCAN+rVV10 is typically 20 to 30% too narrow, by our tests."], "caution": "Some of these results are doubtful; see the notes after them.", "structure": {"cell": {"a": 7.694, "b": 4.44, "c": 8.699, "beta": 107.04}, "sites": [["Cs", "1a", 0, 0, 0], ["Cs", "1e", 0.5, 0.5, 0], ["Sr", "1f", 0, 0.5, 0.5], ["Th", "1g", 0.5, 0, 0.5], ["Se", "2m", 0.2523, 0, 0.6934], ["Se", "2n", 0.2852, 0.5, 0.3083]], "relaxed_in": "r²SCAN+rVV10", "starting_structure": "a calculated one from the Alexandria database"}, "values": {"sites": {"Cs1": {"Vzz_1e21_V_per_m2": -10.1, "asymmetry": 0.28, "Vzz_axis": "at 45° to its shortest bond (to Se)", "isotope": "133Cs", "quadrupole_coupling_size_MHz": 0.836, "highest_NQR_line_MHz": 0.178}, "Cs2": {"Vzz_1e21_V_per_m2": -13.4, "asymmetry": 0.25, "Vzz_axis": "at 43° to its shortest bond (to Se)", "isotope": "133Cs", "quadrupole_coupling_size_MHz": 1.11, "highest_NQR_line_MHz": 0.236}, "Sr": {"Vzz_1e21_V_per_m2": 3.04, "asymmetry": 0.3, "isotope": "87Sr", "quadrupole_coupling_size_MHz": 22.4, "highest_NQR_line_MHz": 3.71}, "Th": {"Vzz_1e21_V_per_m2": 17.7, "asymmetry": 0.9, "isotope": "229Th", "quadrupole_coupling_size_MHz": 1329, "highest_NQR_line_MHz": 357}, "Se1": {"Vzz_1e21_V_per_m2": -1.43, "asymmetry": 0.73}, "Se2": {"Vzz_1e21_V_per_m2": -3.61, "asymmetry": 0.36}}}, "ground_state": {"method": "r²SCAN+rVV10", "program": "dft", "energy_above_hull_meV_per_atom": 0, "magnetic_order": "none"}, "notes_on_the_results": {"notes": ["Where the asymmetry is near 1, Vzz's sign and axis say little."]}, "run_times": {"this_property": ["r²SCAN+rVV10 single point with electric field gradients (8 atoms, 140 k-points): 25 s on 4 vCPUs (Intel Xeon)."]}}